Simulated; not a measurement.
{"material": "amorphous SiO₂/largely crystalline HfO₂ with an oxide layer of 75% Al and 25% V", "family": "dipole layers between amorphous silica and largely crystalline hafnia", "design": {"dopant": "V", "codopant": "Al", "share": 75}, "added_cations_1e14_per_cm2": {"Al": 5.44, "V": 1.81}, "method": "Learned potentials made this structure. NEP89 quenched the two films, and PET-MAD relaxed them, and then, with every mass set to 25 u, melted the middle of the stack at 5000 K, held it at 3200 K for 4.5 ps, cooled it to 1400 K in 9 ps and then to 100 K, and relaxed it. r²SCAN at 500 eV (PAW, Γ point, dipole correction) then relaxed it for up to 12 steps, towards 0.12 eV/Å. Atoms tagged 0 stayed where the potentials put them, and those tagged 2 moved as one body. The undoped stacks' and crystalline oxides' values were calculated beforehand in the DFT code, with the same PAW files. A threshold shift is the vacuum step of a blank, which is the same stack with a layer of HfO₂, less this stack's.", "check_against_measurements": "This method missed its check: for six elements, differences between mean shifts were 0.32 V off, where 0.25 was allowed and predicting no change gives 0.44. That supports a large change's direction, and not its size. The other quantities are unchecked. Measured with Al alone, in other stacks: +40 mV for each 10¹⁴/cm² (Suarez-Segovia et al., IEEE Electron Device Letters), and +0.12 V for 0.56 nm of its oxide (Zheng et al., IEEE Transactions on Electron Devices, 2022). No measured shift was compared for V.", "limits": "There is no silicon channel, gate metal or fixed charge, and the layer was put at the interface by hand. The potentials have no explicit long-range electrostatics. PET-MAD's energies favour large dipoles more than r²SCAN's do, so it probably exaggerates differences between layers. The slab's free faces can set its gap. The melt's height is fixed by an assumed volume for each oxide, which the added thickness mostly repeats.", "note": "This is one small glass. Its step scatters from glass to glass by 0.6 to 1.2 V, depending on the layer, so only the mean of many is a prediction. A state's shares are as the DFT code divides it among the atoms, and another division would give other shares.", "zero_of_the_shifts": "The blank only adds HfO₂ to HfO₂, which should shift nothing, yet its vacuum step lies 0.26 ± 0.05 V from that of the stack with no layer, for an unknown cause. So the zero of these shifts is unsure by about that much, and those from the blank were mostly more negative than the measured ones.", "threshold_shift_of_all_cells_V": {"mean": 0.284, "standard_error": 0.077, "cells": 127, "mean_from_the_stack_with_no_layer": 0.555}, "r2SCAN": {"vacuum_step_hafnia_less_silica_eV": -1.927, "slab_gap_eV": 2.451, "highest_filled_state_shares": {"Si": 0.0, "O": 0.94, "Hf": 0.03, "Al": 0.02, "V": 0.0}, "lowest_empty_state_shares": {"Si": 0.0, "O": 0.28, "Hf": 0.07, "Al": 0.0, "V": 0.64}, "threshold_shift_V": 0.454, "largest_force_left_eV_per_angstrom": 0.052, "dopants": {"Al": {"effective_coordination_number": 4.34, "oxygen_bond_angstrom": 1.821, "share_of_its_oxygens_on_Si": 0.26, "share_of_its_oxygens_on_Hf": 0.65}, "V": {"effective_coordination_number": 3.93, "oxygen_bond_angstrom": 1.718, "share_of_its_oxygens_on_Si": 0.0, "share_of_its_oxygens_on_Hf": 0.75}}, "Si_O_Si_bridges": 45, "oxygens_on_one_Si": 6, "O_O_bonds": 0}, "structure_from_the_learned_potentials": {"cell_angstrom": [10.5, 10.5, 29.0], "elements": "Si Si O O O O O Si O O Si O O O Si O O O Si O O Si Si O O O O Si O O O O Si O Si O Si O Si O O O O O Si O Si Si Si O O Si Si O O O O O O Si O O O O O Si O Si Si O Si O O O O Hf O Hf Hf Hf O O O O O O Hf Hf Hf O O O Hf Hf Hf O O O O O Hf O O O O Hf Hf O O Hf O Hf O O O Hf Hf O O O Hf Hf O O Hf O Hf Hf O Hf O Hf O O O O O O O O O O O O O O O O O O Al O V V Al Al O Al O O Al Al O O O O", "tags": "0001110101000000110010010001101100011110110111111000000001011011000101102221221221121121121221121121222211112222121212121211112221221111111122221111111111111111111111", "positions_angstrom": [[7.484, 8.54, 6.395], [7.099, 0.85, 6.384], [1.597, 6.34, 6.053], [5.959, 1.027, 12.307], [5.356, 4.508, 12.372], [8.42, 10.055, 11.872], [4.735, 9.194, 9.062], [1.537, 7.99, 11.33], [6.748, 2.186, 5.517], [0.265, 0.529, 11.197], [2.865, 2.581, 6.52], [6.34, 3.605, 7.628], [8.898, 7.745, 6.442], [1.711, 3.65, 6.083], [1.023, 4.974, 6.694], [5.766, 0.5, 7.283], [2.631, 4.66, 13.062], [8.01, 4.702, 12.028], [5.43, 6.338, 6.159], [4.28, 2.982, 5.88], [6.719, 2.796, 10.727], [6.027, 9.98, 8.534], [9.657, 0.68, 8.214], [9.905, 2.92, 11.486], [5.428, 6.012, 7.774], [2.886, 7.628, 8.01], [1.308, 4.886, 8.296], [3.804, 3.973, 12.172], [1.568, 6.536, 10.541], [9.919, 5.189, 6.503], [6.618, 0.31, 9.796], [0.026, 5.062, 12.85], [6.574, 5.019, 8.411], [10.076, 2.051, 9.008], [5.82, 3.424, 6.087], [1.8, 2.349, 10.382], [5.889, 1.427, 10.682], [3.798, 2.435, 12.68], [1.17, 4.394, 13.811], [6.456, 7.503, 5.729], [4.38, 1.556, 10.125], [9.926, 5.134, 10.233], [7.07, 8.876, 7.943], [2.073, 8.096, 12.847], [6.611, 4.304, 11.335], [6.384, 5.152, 9.989], [9.584, 4.484, 11.671], [4.671, 1.294, 13.401], [9.686, 9.846, 10.924], [3.097, 2.569, 8.12], [2.08, 8.963, 5.924], [1.762, 10.338, 6.754], [2.645, 7.499, 6.405], [8.332, 1.097, 7.404], [2.472, 10.2, 8.198], [7.482, 9.965, 5.583], [10.321, 6.966, 8.453], [2.549, 8.874, 10.41], [4.007, 6.961, 5.716], [0.599, 5.892, 9.414], [3.634, 6.379, 16.066], [2.395, 1.121, 5.999], [9.379, 10.009, 9.312], [3.63, 4.001, 10.538], [0.201, 0.15, 7.083], [9.241, 6.435, 7.332], [7.943, 5.784, 8.023], [0.249, 1.976, 10.508], [3.154, 8.936, 8.932], [10.481, 8.462, 11.214], [3.216, 2.634, 9.724], [5.884, 4.93, 5.431], [5.623, 3.919, 21.552], [5.625, 7.42, 21.546], [8.151, 0.426, 21.747], [5.448, 4.02, 19.39], [8.148, 7.424, 21.744], [4.366, 0.419, 23.13], [0.565, 0.365, 19.364], [9.616, 3.922, 23.142], [2.896, 7.416, 21.737], [9.182, 0.83, 18.914], [6.852, 4.155, 17.843], [0.376, 0.432, 21.548], [1.417, 5.54, 19.962], [8.242, 9.366, 16.352], [4.368, 3.917, 23.135], [5.87, 3.604, 16.022], [0.845, 7.321, 19.224], [5.656, 2.171, 23.51], [8.991, 5.378, 16.602], [0.372, 3.92, 21.559], [9.617, 7.423, 23.131], [8.263, 5.764, 18.308], [8.302, 2.445, 18.083], [3.217, 2.165, 23.564], [4.377, 3.503, 17.269], [6.833, 2.231, 19.731], [0.408, 9.174, 23.493], [8.542, 1.787, 13.863], [1.785, 9.17, 22.026], [0.374, 7.418, 21.548], [2.9, 0.422, 21.739], [3.218, 9.167, 23.551], [0.684, 6.162, 17.54], [8.184, 9.062, 18.423], [2.879, 2.28, 18.015], [6.855, 5.591, 19.96], [8.467, 5.678, 23.563], [9.62, 0.423, 23.133], [5.627, 0.43, 21.55], [1.781, 2.17, 22.038], [5.214, 1.921, 14.821], [5.656, 9.17, 23.497], [1.423, 2.23, 19.842], [7.033, 5.672, 22.035], [6.093, 0.12, 16.033], [8.148, 3.923, 21.756], [4.216, 2.185, 19.508], [3.218, 5.672, 23.561], [5.432, 7.404, 19.447], [7.035, 9.174, 22.034], [1.392, 9.176, 19.991], [4.417, 5.732, 19.225], [5.417, 0.399, 19.372], [7.07, 2.018, 16.503], [4.365, 7.417, 23.125], [1.78, 5.667, 22.038], [8.469, 9.173, 23.562], [1.738, 7.1, 16.115], [0.407, 5.674, 23.509], [7.032, 2.173, 22.04], [0.069, 8.096, 15.368], [6.753, 10.154, 14.313], [6.851, 9.187, 19.993], [6.007, 5.523, 15.379], [5.376, 8.554, 16.238], [2.251, 8.053, 17.858], [9.304, 7.363, 19.12], [9.429, 4.03, 18.979], [8.469, 2.172, 23.569], [5.656, 5.671, 23.502], [0.408, 2.169, 23.512], [2.897, 3.918, 21.753], [9.698, 2.857, 16.494], [6.79, 0.04, 17.982], [1.398, 3.666, 17.832], [10.287, 9.346, 17.872], [0.8, 2.884, 14.19], [1.116, 5.186, 15.258], [9.904, 2.057, 14.876], [4.323, 0.544, 17.259], [5.041, 7.043, 15.404], [9.95, 9.462, 16.117], [7.685, 0.492, 13.127], [3.235, 8.893, 13.892], [10.417, 0.386, 15.377], [0.097, 4.532, 16.723], [3.869, 10.453, 13.569], [1.956, 0.463, 17.881], [3.157, 9.563, 17.37], [0.654, 3.941, 19.582], [4.368, 9.146, 19.039], [2.693, 8.979, 15.608], [6.956, 7.417, 18.073], [4.56, 7.62, 13.9]]}, "structure_after_r2SCAN": {"cell_angstrom": [10.5, 10.5, 29.0], "elements": "Si Si O O O O O Si O O Si O O O Si O O O Si O O Si Si O O O O Si O O O O Si O Si O Si O Si O O O O O Si O Si Si Si O O Si Si O O O O O O Si O O O O O Si O Si Si O Si O O O O Hf O Hf Hf Hf O O O O O O Hf Hf Hf O O O Hf Hf Hf O O O O O Hf O O O O Hf Hf O O Hf O Hf O O O Hf Hf O O O Hf Hf O O Hf O Hf Hf O Hf O Hf O O O O O O O O O O O O O O O O O O Al O V V Al Al O Al O O Al Al O O O O", "tags": "0001110101000000110010010001101100011110110111111000000001011011000101102221221221121121121221121121222211112222121212121211112221221111111122221111111111111111111111", "positions_angstrom": [[7.484, 8.54, 6.395], [7.099, 0.85, 6.384], [1.597, 6.34, 6.053], [5.952, 0.78, 12.245], [5.353, 4.396, 12.388], [8.393, 9.769, 11.744], [4.735, 9.194, 9.062], [1.599, 7.887, 11.296], [6.748, 2.186, 5.517], [0.192, 0.474, 11.211], [2.865, 2.581, 6.52], [6.34, 3.605, 7.628], [8.898, 7.745, 6.442], [1.711, 3.65, 6.083], [1.023, 4.974, 6.694], [5.766, 0.5, 7.283], [2.625, 4.414, 12.994], [8.006, 4.642, 12.038], [5.43, 6.338, 6.159], [4.28, 2.982, 5.88], [6.69, 2.713, 10.797], [6.027, 9.98, 8.534], [9.657, 0.68, 8.214], [9.876, 2.875, 11.445], [5.428, 6.012, 7.774], [2.886, 7.628, 8.01], [1.308, 4.886, 8.296], [3.846, 3.782, 12.154], [1.623, 6.46, 10.492], [9.919, 5.189, 6.503], [6.679, 0.296, 9.764], [0.042, 4.904, 12.867], [6.574, 5.019, 8.411], [10.076, 2.051, 9.008], [5.82, 3.424, 6.087], [1.805, 2.234, 10.396], [5.886, 1.34, 10.67], [3.869, 2.235, 12.665], [1.174, 4.064, 13.693], [6.456, 7.503, 5.729], [4.384, 1.437, 10.09], [9.921, 5.144, 10.256], [7.07, 8.876, 7.943], [2.155, 7.877, 12.796], [6.607, 4.24, 11.344], [6.388, 5.079, 9.995], [9.575, 4.434, 11.66], [4.684, 1.024, 13.343], [9.71, 9.728, 10.858], [3.097, 2.569, 8.12], [2.08, 8.963, 5.924], [1.762, 10.338, 6.754], [2.645, 7.499, 6.405], [8.332, 1.097, 7.404], [2.472, 10.2, 8.198], [7.482, 9.965, 5.583], [10.321, 6.966, 8.453], [2.574, 8.844, 10.416], [4.007, 6.961, 5.716], [0.59, 5.873, 9.401], [3.771, 5.904, 15.876], [2.395, 1.121, 5.999], [9.428, 9.959, 9.26], [3.677, 3.86, 10.533], [0.201, 0.15, 7.083], [9.241, 6.435, 7.332], [7.943, 5.784, 8.023], [0.241, 1.916, 10.507], [3.154, 8.936, 8.932], [10.558, 8.386, 11.179], [3.217, 2.525, 9.71], [5.884, 4.93, 5.431], [5.756, 3.329, 21.37], [5.759, 6.83, 21.363], [8.284, -0.164, 21.564], [5.589, 3.467, 19.212], [8.281, 6.834, 21.561], [4.5, -0.171, 22.947], [0.71, -0.199, 19.184], [9.75, 3.332, 22.959], [3.03, 6.826, 21.554], [9.338, 0.298, 18.742], [7.036, 3.634, 17.708], [0.509, -0.158, 21.366], [1.578, 4.94, 19.792], [8.407, 8.812, 16.108], [4.501, 3.327, 22.952], [6.058, 3.184, 15.908], [0.998, 6.735, 19.093], [5.79, 1.581, 23.327], [9.103, 4.784, 16.427], [0.505, 3.33, 21.376], [9.75, 6.832, 22.948], [8.448, 5.232, 18.145], [8.479, 1.904, 17.901], [3.35, 1.575, 23.382], [4.588, 2.987, 17.194], [6.964, 1.648, 19.544], [0.542, 8.584, 23.31], [8.546, 1.41, 13.759], [1.918, 8.58, 21.843], [0.508, 6.828, 21.365], [3.034, -0.168, 21.556], [3.351, 8.577, 23.368], [0.769, 5.628, 17.414], [8.33, 8.505, 18.18], [3.063, 1.724, 17.872], [7.017, 5.049, 19.781], [8.6, 5.087, 23.38], [9.753, -0.167, 22.95], [5.761, -0.16, 21.368], [1.914, 1.58, 21.856], [5.294, 1.574, 14.756], [5.789, 8.58, 23.314], [1.57, 1.658, 19.675], [7.166, 5.082, 21.852], [6.191, -0.301, 15.894], [8.281, 3.333, 21.573], [4.348, 1.638, 19.398], [3.351, 5.082, 23.378], [5.618, 6.844, 19.254], [7.168, 8.584, 21.851], [1.498, 8.606, 19.82], [4.585, 5.19, 19.061], [5.6, -0.124, 19.2], [7.211, 1.524, 16.353], [4.499, 6.827, 22.942], [1.914, 5.077, 21.855], [8.603, 8.583, 23.379], [1.875, 6.597, 16.009], [0.54, 5.084, 23.326], [7.166, 1.583, 21.858], [0.263, 7.593, 15.164], [6.753, 9.732, 14.148], [7.013, 8.614, 19.792], [6.149, 5.109, 15.256], [5.51, 8.081, 16.124], [2.415, 7.468, 17.763], [9.46, 6.872, 18.942], [9.604, 3.484, 18.809], [8.602, 1.582, 23.386], [5.79, 5.081, 23.319], [0.542, 1.579, 23.329], [3.03, 3.328, 21.57], [9.866, 2.301, 16.342], [6.962, -0.498, 17.793], [1.559, 3.102, 17.668], [10.442, 8.862, 17.611], [0.792, 2.528, 13.932], [1.236, 4.701, 15.199], [9.985, 1.6, 14.67], [4.487, 0.06, 17.156], [5.176, 6.616, 15.235], [10.107, 8.966, 15.866], [7.657, 0.151, 13.011], [3.355, 8.564, 13.845], [10.526, -0.092, 15.107], [0.236, 3.987, 16.6], [3.882, 10.185, 13.558], [2.159, -0.11, 17.781], [3.345, 8.993, 17.304], [0.817, 3.353, 19.408], [4.54, 8.596, 18.841], [2.848, 8.505, 15.563], [7.122, 6.85, 17.857], [4.671, 7.275, 13.764]]}, "run_times": ["melt and quench of 2 cells with the learned potential PET-MAD, 64 runs (166 atoms): 2,394 to 5,449 s each on 4 vCPUs (AMD EPYC, Intel Xeon).", "r²SCAN relaxation, 128 runs (166 atoms): 111 to 646 s each on 16 vCPUs (AMD EPYC, Intel Xeon).", "HSE06 single point, 4 runs (166 atoms): 408 to 1,117 s each on 16 vCPUs (AMD EPYC, Intel Xeon)."]}